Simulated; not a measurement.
{"film": "amorphous InGaZnO₄ of low density (5.24 g/cm³)", "defect": "one H in an oxygen vacancy", "method": "Plane-wave PAW DFT in VASP 6.6.1, with the potentials In_d, Ga_d_GW, Zn, O and H, at 450 eV, in a periodic amorphous cell of about 72 metal atoms, made self-consistent at the one k-point (¼, ¼, ¼). Each run begins with a rough one in PBEsol, which in a charged cell gives a BRMIX warning, as it starts from neutral atoms. Every run is a single point at a structure that r²SCAN relaxed in our DFT code, in a cell that a learned potential had quenched. A defect's structure is a minimum from a search about one site. It needn't be the lowest there, nor its charge the stable one. The cell has one defect for about 100 O, and a uniform background cancels any charge. Its O are matched to the perfect film's by the least movement, which also names any vacant site, and a distance from the defect is from the nearest of that site and its H. r²SCAN and LAK are meta-GGAs, and HSE06 is a screened hybrid. A shift is a core electron's binding energy, as XPS sees it, less its element's mean in the perfect cell. An initial-state shift has no hole, and is that of the depth of r²SCAN's 1s level, for the metals too. A shift with the hole comes from the cost in total energy of taking an electron from one atom's O 1s, In 3d, Ga 2p or Zn 2p shell and out of the cell, while the valence electrons relax, without spin, and the atoms and the other core electrons are held. That cost less the 1s level's depth is set against its mean over eight O, or two atoms of that metal, drawn at random from the perfect cell, and the difference is added to the initial-state shift. A defect's cell is aligned with the perfect one on the levels of the half of the atoms that lie furthest from the defect. The atoms described are any hydroxyl's O, the nearest metal to any H on metal and, where electrons are trapped, the nearby metal or pair of metals whose spheres gain most s electrons in r²SCAN. Beside an H, those must also match the metals that hold the electrons in our DFT code. If that leaves no O or no metal, the most changed one is added, which is that within 4 Å whose 1s level the defect moves most, up or down. In, Ga and Zn count as bonded to O within 2.65, 2.35 and 2.5 Å, and to H within 2.45, 2.2 and 2.25, and H to O within 1.3.", "film's_making": "The film is modelled by 8 cubic, periodic and stoichiometric cells of 168 atoms, with no surface and no hydrogen of their own. A learned potential cooled each from a melt, at 10 K/ps from 1,900 to 700 K, in a swollen box that it then released, which left it less dense, with wider voids. r²SCAN relaxed the cells to zero pressure, though a cube keeps a shear stress of about 1 GPa, and aged them: it put a vacancy (neutral, and +2) or a proton at each O, or a hydride beside each metal atom, relaxed, undid that and relaxed again, and kept any form that was over 0.04 eV lower with no O–O or metal–metal bond. A wider search can still find lower ones. A sputtered or ALD film isn't made so, and its structure may differ.", "known_errors": "An initial-state shift can have the wrong sign beside a defect: in our first 450 or so defects, r²SCAN's hole added 0.4 to 1.0 eV at a hydroxyl, and took 0.3 to 1.0 eV from a metal with trapped electrons, 0.2 ± 0.1 from a hydride's metal and 0.1 ± 0.2 from an O beside a vacancy. Beside a charged defect that was alone, with no free carriers, the shifts would be roughly 0.2 eV higher for each positive charge and lower for each negative one, which can be 100% of them, and that isn't added. The few drawn atoms leave the zero of the shifts with a hole unsure by about 0.04 eV, or 8% of a shift of 0.5 eV. In five defects' cells, a cutoff of 600 eV or four k-points moved r²SCAN's shifts by at most 0.01 eV, or 2% of their mean size. Between gases, such shifts were within about 5% of those of PySCF with all electrons, though each metal had only two or three gases. No larger cell was tried, and no second code has repeated a film.", "lab_check": "Against hydroxyls' measured O 1s shifts in eight crystalline hydroxides and oxyhydroxides, r²SCAN's were 14% (0.16 eV) off on average, mostly too small, which passes our bar of 25%. LAK's and HSE06's were 12% off. In amorphous InGaZnO₄, ZnGa₂O₄ and ZnAl₂O₄, seven separations of O 1s from a metal's line, less the same in that metal's own oxide, were 92% (0.23 eV) off in r²SCAN, which misses that bar, though the sources themselves scatter by 0.1 to 0.3 eV. The shifts of metal–metal bonds in GaSe and InSe had the right sign and were 33% too small, but are too few for a test. No shift at a vacancy or a hydride was checked.", "series": "XPS shifts: single H atoms in oxygen vacancies in amorphous InGaZnO₄ of low density (5.24 g/cm³)", "cell": {"name": "cell 6, site 94", "atoms_with_no_defect": "In24 Ga24 Zn24 O96", "side_Å": 13.49, "film's_density_g/cm³": 5.24}, "charge": "−1", "hydrogen_is": "H on metal", "metals_about_the_vacant_site_in_the_perfect_film": "In2Ga", "atoms_within_4_Å_of_the_defect_or_described_below,_by_their_numbers_in_this_cell,_xyz_in_Å": "the vacant site: -1.32 -2.01 -3.09; H 167: 0.00 0.00 0.00; Ga 35: -0.55 1.21 0.76; In 17: 0.20 -1.95 -3.45; In 12: -1.82 -0.11 -3.25; O 145: -0.74 -1.98 -1.06; In 14: 1.30 -2.16 -0.21; O 102: 2.10 1.33 -0.46; In 6: -2.27 -1.17 0.13; O 157: -2.42 1.02 0.57; O 163: 1.35 -1.49 1.80; Ga 30: 1.65 0.54 -2.07; O 88: -0.42 1.11 2.61; In 22: -1.15 -4.05 -1.07; O 78: -0.03 1.14 -2.64; O 151: 0.93 -3.89 -3.71; O 82: -3.26 -0.31 -1.53; O 135: -0.15 2.99 0.48; O 101: 1.80 -1.29 -2.08; O 134: -3.00 -0.50 -5.19; O 130: -4.28 -3.06 -3.93; O 131: -2.02 -1.42 2.19; In 7: -0.23 -1.01 3.21; O 94: -2.99 -4.73 -1.89; Ga 31: 1.47 3.10 -0.44; Ga 45: -3.49 -4.68 -3.69; O 148: 1.42 -1.43 -5.20; O 76: -2.05 -5.09 -4.66; Zn 71: 2.79 -0.33 2.59; O 137: 0.82 -4.18 -0.56", "about_this_form": ["Its H is bonded as at charge +1, and metals nearby trap the two further electrons. Except in Ga-rich films with no In, such forms nearly always lie over their site's form at +1 in HSE06, even with the Fermi level at the conduction edge."], "atoms": [{"line": "O 1s of atom 102", "is": "the most changed O within 4 Å", "neighbours_(and_how_many_O_each_metal_has)": "Ga at 1.84 Å (4 O), Ga at 1.89 Å (4 O), Zn at 2.01 Å (5 O)", "from_the_defect_Å": 2.53, "in_the_perfect_film": "Ga at 1.84 Å (4 O), Ga at 1.92 Å (4 O), Ga at 2.22 Å (5 O), Zn at 2.27 Å (5 O)", "moved_from_there_Å": 0.51, "initial-state_shift_in_r²SCAN_eV": 0.06, "of_which_the_change_from_the_perfect_film_eV": -0.81, "shift_with_the_hole_eV": {"r²SCAN": 0.18, "LAK": 0.21, "HSE06": 0.18}}, {"line": "Ga 2p of atom 35", "is": "the nearest metal to an H on metal", "neighbours": "O at 1.84, 1.86 and 1.89 Å; H at 1.53 Å; nearest metal Zn at 2.85 Å", "from_the_defect_Å": 1.53, "in_the_perfect_film": "O at 1.87, 1.88, 1.90, 1.97 and 2.22 Å; nearest metal Ga at 2.90 Å", "moved_from_there_Å": 0.25, "initial-state_shift_in_r²SCAN_eV": 0.46, "of_which_the_change_from_the_perfect_film_eV": -0.12, "shift_with_the_hole_eV": {"r²SCAN": 0.3, "LAK": 0.34, "HSE06": 0.29}}, {"line": "In 3d of atom 17", "is": "a metal with a share of the trapped electrons", "neighbours": "O at 2.09, 2.19, 2.21 and 2.57 Å; nearest metal In at 2.74 Å", "from_the_defect_Å": 1.56, "in_the_perfect_film": "O at 2.03, 2.04, 2.08, 2.18 and 2.47 Å; nearest metal Ga at 2.85 Å", "moved_from_there_Å": 0.5, "s_electrons_gained_in_r²SCAN": 0.12, "initial-state_shift_in_r²SCAN_eV": 0.32, "of_which_the_change_from_the_perfect_film_eV": -0.02, "shift_with_the_hole_eV": {"r²SCAN": -0.24, "LAK": -0.24, "HSE06": -0.29}}, {"line": "In 3d of atom 12", "is": "a metal with a share of the trapped electrons", "neighbours": "O at 2.10, 2.25, 2.26 and 2.30 Å; nearest metal In at 2.74 Å", "from_the_defect_Å": 1.98, "in_the_perfect_film": "O at 2.03, 2.03, 2.17, 2.25 and 2.28 Å; nearest metal Zn at 3.08 Å", "moved_from_there_Å": 0.35, "s_electrons_gained_in_r²SCAN": 0.11, "initial-state_shift_in_r²SCAN_eV": 0.43, "of_which_the_change_from_the_perfect_film_eV": 0.06, "shift_with_the_hole_eV": {"r²SCAN": -0.09, "LAK": -0.11, "HSE06": -0.15}}], "other_atoms_within_4_Å": {"columns": "the atom (and its neighbours), its distance from the defect in Å, its initial-state shift in r²SCAN, and the change in that from the perfect film, in eV", "rows": ["O 145 (In4, was In2Ga) 2.11 -0.08 -0.15", "In 14 (5 O) 2.53 -0.08 -0.01", "In 6 (5 O) 2.56 0.47 0.33", "O 157 (InGaZn2) 2.69 0.19 0.19", "O 163 (In2Zn2) 2.70 -0.11 0.13", "Ga 30 (4 O) 2.70 -0.15 -0.69", "O 88 (InGa2Zn) 2.87 0.47 -0.09", "In 22 (5 O, was 6 O) 2.87 0.56 0.55", "O 78 (In2Ga, was In3Ga) 2.87 -0.46 -0.77", "O 151 (In3, was In4) 3.00 -0.35 -0.35", "O 82 (In2Zn2) 3.01 0.38 -0.08", "O 135 (Ga3) 3.04 0.77 0.14", "O 101 (In2Ga) 3.04 0.12 -0.34", "O 134 (In2GaZn) 3.09 0.31 -0.17", "O 130 (InGa2) 3.25 0.26 -0.06", "O 131 (In2Ga, was In2GaZn) 3.30 -0.14 0.12", "In 7 (5 O, was 6 O) 3.37 -0.01 -0.04", "O 94 (In3Ga) 3.41 0.49 0.08", "Ga 31 (4 O) 3.46 -0.08 -0.24", "Ga 45 (4 O) 3.50 0.12 -0.23", "O 148 (In3Zn) 3.51 0.01 -0.45", "O 76 (InGa2) 3.53 -0.14 -0.54", "Zn 71 (5 O) 3.82 0.13 0.12", "O 137 (In3) 3.95 -0.61 -0.12"]}, "initial-state_shifts_in_r²SCAN_of_the_cell's_95_O": {"mean_change_from_the_perfect_film_of_the_17_within_4_Å_eV": -0.19, "greatest_eV": {"here": 0.8, "at_the_same_sites_in_the_perfect_film": 1.04}, "number_over_+0.8_eV": {"here": 0, "at_the_same_sites_in_the_perfect_film": 4}}, "rough_addition_to_the_shifts_beside_the_defect_if_it_were_alone,_with_no_background_or_free_carriers,_as_a_point_charge_in_the_film's_calculated_static_permittivity_eV": -0.26, "mean_seconds_for_one_hole_on_16_vCPUs,_with_the_last_two_starting_from_r²SCAN's_orbitals": {"the start in PBEsol": 264, "r²SCAN": 438, "LAK": 478, "HSE06": 2659}, "run_times": ["r²SCAN ground state, with core levels and field gradients, in VASP, 2 runs (168 atoms): 713 to 827 s each on 16 vCPUs (AMD EPYC, Intel Xeon).", "single points with a core hole in r²SCAN, then LAK, then HSE06, in VASP, 4 runs (168 atoms): 3,232 to 4,607 s each on 16 vCPUs (AMD EPYC, Intel Xeon).", "LAK ground state, with core levels and field gradients, in VASP (168 atoms): 574 s on 16 vCPUs (Intel Xeon).", "HSE06 ground state, with core levels and field gradients, in VASP (168 atoms): 2,482 s on 16 vCPUs (AMD EPYC)."]}